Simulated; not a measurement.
{"film": "amorphous In–Ga–Zn oxide (In:Ga:Zn = 2:1:3)", "defect": "one H in an oxygen vacancy", "series": "Single H atoms in oxygen vacancies in amorphous In–Ga–Zn oxide (In:Ga:Zn = 2:1:3), from site to site", "method": "Plane-wave PAW DFT in our DFT code, at the one k-point (¼, ¼, ¼) and at the film's own fixed lattice. r²SCAN found the structures, with the middle of a smooth cutoff at 330 eV in the searches and then at 540 eV. HSE06, DD-PBE0 and HISS are single points at those structures, at 510 eV. DD-PBE0 has 1/ε∞ = 0.26 of exact exchange, by the film's calculated ε∞, and HISS is a double range-separated hybrid. An even number of electrons was relaxed without spin, and then tested for a lower magnetic state in r²SCAN, but in the hybrids only at saddles with a narrow gap. \"HSE06, relaxed\" is no single point, but has each structure converged again in HSE06. At each charge DFT relaxed starting structures about the site, and for a full shell that stayed there a learned potential proposed more. The lowest form at the site was taken, which needn't be the lowest in the cell. Where hops were searched, it then settled, step by step, into any lower minimum that it reaches with its electrons kept, either over less than 0.2 eV or, if that minimum is no hop away, by a way no higher than its lowest hop. Values are for the settled form unless they say otherwise. Only forms with the H on metal were searched, and a hydroxyl beside trapped electrons may lie lower. Further electrons count as the defect's if a metal within 4.2 Å of the H has a good share of them, so their trap may be a new bond beside it. Some starts at −1 moved metals or an O by 1 to 3 Å to make room for one, and how fast such a form arises is unknown. The learned potential followed up only the first round of those starts, and only where that gave a new or lower form. A formation energy has the Fermi level at the conduction edge, counts O from ½O₂ and H from ½H₂ at rest, and has Kumagai and Oba's correction for a charge's images. A level (q/q′) is the Fermi level at which those charges tie. Levels are counted from the same method's conduction edge in the perfect cell, with its atoms at rest, so a negative one is in the gap and a positive one in the band. That edge is at Γ, from a 2×2×2 mesh. Electrons that spread over more than a quarter of the atoms are the band's, and give no value. Atoms' shares and charges, lengths and harmonic wavenumbers are r²SCAN's. A free energy adds the ideal gas and three modes for each atom that comes or goes, and no other change in the film's vibrations or edges. To see whether the glass itself had relaxed, each full shell's form was undone, with any missing O put back in the best of up to 25 holes. A form one hop away wasn't, and may include such a gain. It's the end of one of the lowest few hops, and others may end lower. In, Ga and Zn count as bonded to O within 2.65, 2.35 and 2.5 Å, and to H within 2.45, 2.2 and 2.25. A bond to O is broken or made if it passes that by 0.15 Å on both sides. Coordinates are in Å from the O, the vacant site, the H or the middle of two H.", "film's_making": "The film is modelled by 7 cubic, periodic and stoichiometric cells of 162 atoms, with no surface and no hydrogen of their own. A learned potential cooled each from a melt, at 10 K/ps from 1,900 to 700 K, at no pressure. 3 more of this film's cells were dropped for beginning to crystallise. r²SCAN relaxed the cells to zero pressure, though a cube keeps a shear stress of about 1 GPa, and aged them: it put a vacancy (neutral, and +2) or a proton at each O, or a hydride beside each metal atom, relaxed, undid that and relaxed again, and kept any form that was over 0.04 eV lower with no O–O or metal–metal bond. A wider search can still find lower ones. A sputtered or ALD film isn't made so, and its structure may differ.", "known_errors": "At 34 sites r²SCAN's search was repeated with twice the effort and another seed. Of their 60 forms, 49 kept their energy within 0.05 eV. Seven came out lower, by up to 0.4 eV (about 30% of r²SCAN's gap), and four higher, by up to 0.75. Forms in five compositions were relaxed again in cells eight times as large, in r²SCAN at the lower cutoff and with no new search. Some bare vacancies then gave their electrons to the band, and fell by 0.4 to 1.5 eV (30% of r²SCAN's gap or more), so the small cell can hold forms that a film wouldn't. They were all three neutral ones whose filled level lay within 0.3 eV of the conduction edge, three of 13 from there to 0.7, and seven of nine at +1 within 0.6, but none of 13 deeper forms. With electrons kept at the defect, 39 levels moved by 0.05 eV (root mean square; 4% of that gap), and 81 formation energies by 0.06, but 20 others, in which more than five atoms move over 0.5 Å, by 0.18 (15%). At the same structures, 16 r²SCAN levels differed in VASP by 0.04 eV, and 40 formation energies by 0.07 (root mean squares; 3 and 5% of the gap). From each method's conduction edge, 29 levels lay on average 0.57 eV higher in r²SCAN than in the RPA with G₀W₀'s edge, and 0.40 higher in HSE06 (19 and 14% of G₀W₀'s gap). DD-PBE0's and HISS's differed from the RPA's by 2 and 5% of it (root mean squares), though their gaps are 17% wider. Those tests were made before starts that rearrange the film were added at −1. With about twice the starts, that form's energy then stayed within 0.05 eV at 11 of 16 sites, fell at two, by up to 0.7 eV (about half of r²SCAN's gap), and rose at three, by up to 0.5. In cells eight times as large, 20 forms with two electrons trapped beside one H were relaxed again too. Five of the nine whose filled level lay over r²SCAN's conduction edge or within 0.3 eV of it gave them to the band, but none of 11 deeper ones. With their electrons kept, their levels moved by 0.05 eV (root mean square; 3% of r²SCAN's gap). ", "lab_check": "We found no measured thermodynamic level or formation energy of this defect in an amorphous film, so those and their trends with composition are unchecked. In crystalline ZnO, r²SCAN makes H on an O site a shallow donor, as is observed. Five of hydrogen's harmonic wavenumbers in crystalline ZnO and In₂O₃ were 5.3% from measured ones in r²SCAN (root mean square, with the stretches' anharmonicity taken out), which just misses our bar of 5%. This defect's two were 8% low and 5% high. HSE06's gap of amorphous InGaZnO₄ is 21% under measured ones, and DD-PBE0's and HISS's are 8 to 9% over.", "cell": {"atoms": "In24 Ga12 Zn36 O90", "side_Å": 12.56, "film's_density_g/cm³": 6.06}, "site": "cell 1, site 112 (In2GaZn), an O that was chosen at random, apart from its cell's others", "that_O_in_the_perfect_film": {"its_metals_(and_how_many_O_each_has)": "Zn at 1.93 Å (3 O), Ga at 2.03 Å (5 O), In at 2.14 Å (5 O), In at 2.27 Å (6 O)", "Bader_charge_e": -1.29, "electron's_potential_energy_over_the_mean_at_O_eV": -0.45, "atoms_within_3.5_Å_xyz": "O 0.00 0.00 0.00; Zn 1.92 0.19 -0.07; Ga -1.07 0.28 1.70; In -1.24 0.90 -1.49; In -0.22 -2.25 -0.15; O -0.90 -1.59 1.84; O -2.17 1.61 0.91; O 0.16 1.19 2.68; O -1.15 -1.81 -2.01; O 2.41 -1.07 -1.42; O 0.35 0.57 -3.00; O -0.38 2.93 -1.40; O 3.07 1.09 1.08"}, "cell's_gap_eV": {"r²SCAN": 0.93, "HSE06": 2.02, "DD-PBE0": 2.81, "HISS": 2.91, "HSE06, relaxed": 2.08}, "calculated_static_permittivity_in_the_correction": 14.4, "charges": [{"charge": "+1", "starting_structures": "28", "hydrogen_is": "H on metal", "hydrogen": [{"nearest_O_Å": 2.511, "its_metals": "In at 1.84 Å (4 O), In at 2.34 Å (5 O)", "Bader_charge_e": -0.46}], "from_the_chosen_site_Å": 0.31, "film's_change": {"furthest_move": "Zn by 1.15 Å", "move_over_0.5_Å": "1 Zn", "bonds_made": "2 Zn–O"}, "atoms_within_3.5_Å_xyz": "H 0.00 0.00 0.00; In -1.00 0.80 -1.32; Ga -1.06 0.26 2.05; In 0.10 -2.34 -0.02; O -0.62 -1.54 1.89; O -0.88 -1.90 -1.83; O -2.03 1.58 1.16; O 0.51 0.46 -2.87; O 0.30 1.16 2.81; O 2.59 -1.11 -1.20; O -0.16 2.85 -1.21; Zn 3.10 0.57 -0.35; O -2.90 -0.17 -1.43", "H's_wavenumbers_cm⁻¹": [1384, 660, 650], "formation_energy_eV": {"r²SCAN": 3.1, "HSE06": 3.06, "DD-PBE0": 3.41, "HISS": 3.63, "HSE06, relaxed": 3.09}, "of_which_the_images'_correction_in_r²SCAN_eV": 0.09, "a_lower_form_one_hop_away": {"hop": "from H on metal to a hydroxyl", "barrier_in_r²SCAN_eV": 0.65, "formation_energy_eV": {"r²SCAN": 2.69, "HSE06": 2.54, "DD-PBE0": 2.88, "HISS": 3.07, "HSE06, relaxed": 2.57}}, "to_add_for_a_free_energy_eV": {"for its O, against 0.2 bar of O₂": {"100 °C": -0.39}, "for its H, against 0.05 bar of H₂": {"100 °C": 0.28, "250 °C": 0.4}, "note": "Those two gases can't be in equilibrium together. In H₂, water sets a far lower potential for O, which wasn't calculated."}}, {"charge": "0", "starting_structures": "9, of which 7 gave electrons to the conduction band", "hydrogen_is": "H on metal", "hydrogen": [{"nearest_O_Å": 2.753, "its_metals": "Zn at 1.69 Å (3 O), In at 2.10 Å (4 O)", "Bader_charge_e": -0.45}], "trapped_electrons": {"of_the_highest_filled_level": "Ga with 3 O has 10% (and gains 0.48 e), In with 4 O has 7% (and gains 0.40 e), Zn with 5 O has 7% (and gains -0.01 e)", "closest_of_those_metals": "Ga–In at 2.97 Å, against 3.25 in the perfect film"}, "from_the_chosen_site_Å": 0.55, "film's_change": {"furthest_move": "O by 1.85 Å", "move_over_0.5_Å": "7 O, 1 Zn and 1 In", "bonds_broken": "6 In–O, 1 Ga–O and 1 Zn–O", "bonds_made": "2 In–O, 3 Ga–O and 4 Zn–O"}, "trapped_electrons'_Kohn–Sham_level_eV": {"r²SCAN": -1.03, "HSE06": -1.77, "DD-PBE0": -2.54, "HISS": -2.55, "HSE06, relaxed": -1.62}, "formation_energy_eV": {"r²SCAN": 6.22, "HSE06": 6.04, "DD-PBE0": 6.07, "HISS": 6.4, "HSE06, relaxed": 6.01}}, {"charge": "−1", "starting_structures": "74, of which 49 gave electrons to the conduction band, 2 trapped their charge elsewhere in the film and 1 went to another place or bonding", "hydrogen_is": "H on metal", "hydrogen": [{"nearest_O_Å": 2.454, "its_metals": "Zn at 1.61 Å (4 O), Zn at 1.96 Å (4 O), In at 2.43 Å (3 O)", "Bader_charge_e": -0.46}], "trapped_electrons": {"of_the_highest_filled_level": "In with 3 O has 25% (and gains 0.90 e), In with 5 O has 6% (and gains 0.19 e)", "closest_of_those_metals": "In–In at 3.23 Å, against 3.58 in the perfect film"}, "from_the_chosen_site_Å": 1.96, "film's_change": {"furthest_move": "Zn by 0.99 Å", "move_over_0.5_Å": "2 Zn and 1 O", "bonds_broken": "1 In–O and 1 Zn–O", "bonds_made": "1 In–O and 2 Zn–O"}, "atoms_within_3.5_Å_xyz": "H 0.00 0.00 0.00; Zn 1.42 -0.75 -0.03; Zn 0.24 1.19 -1.55; In -2.17 -0.62 -0.91; O -1.61 1.60 -0.94; O 2.03 -0.26 1.76; O 1.15 2.55 -0.19; O 1.76 0.19 -2.17; O 1.14 -2.46 -1.00; O -0.87 -0.98 -2.64; Zn 2.28 1.57 1.14; Ga 0.91 -1.43 -2.55; Zn 0.70 -0.66 3.07; O -1.22 -0.19 3.07; O -0.83 2.51 2.21", "H's_wavenumbers_cm⁻¹": [1645, 773, 612], "trapped_electrons'_Kohn–Sham_level_eV": {"r²SCAN": 0.02, "HSE06": -0.52, "DD-PBE0": -1.24, "HISS": -0.99, "HSE06, relaxed": -0.73}, "formation_energy_eV": {"r²SCAN": 4.83, "HSE06": 4.45, "DD-PBE0": 4.14, "HISS": 4.44, "HSE06, relaxed": 4.39}, "of_which_the_images'_correction_in_r²SCAN_eV": 0.09, "to_add_for_a_free_energy_eV": {"for its O, against 0.2 bar of O₂": {"100 °C": -0.39}, "for its H, against 0.05 bar of H₂": {"100 °C": 0.3}, "note": "Those two gases can't be in equilibrium together. In H₂, water sets a far lower potential for O, which wasn't calculated."}}], "level_(+1/−1)_from_the_conduction_edge_eV": {"r²SCAN": 0.87, "HSE06": 0.7, "DD-PBE0": 0.37, "HISS": 0.41, "HSE06, relaxed": 0.65}, "that_level_with_the_lower_forms_one_hop_away_eV": {"r²SCAN": 1.07, "HSE06": 0.96, "DD-PBE0": 0.63, "HISS": 0.68, "HSE06, relaxed": 0.91}, "stable_charge_at_the_conduction_edge,_before_any_hop": {"r²SCAN": "+1", "HSE06": "+1", "DD-PBE0": "+1", "HISS": "+1", "HSE06, relaxed": "+1"}, "those_methods_agree_on_it": true, "formation_energy_of_this_site's_vacancy_with_no_H,_before_any_settling_elsewhere,_by_charge_eV": {"+2": {"r²SCAN": 2.95, "HSE06": 3.15, "DD-PBE0": 3.85, "HISS": 4.13, "HSE06, relaxed": 3.16}, "0": {"r²SCAN": 3.58, "HSE06": 3.33, "DD-PBE0": 3.36, "HISS": 3.71, "HSE06, relaxed": 3.33}}, "energy_of_filling_it_from_H₂,_for_each_H,_with_electrons_at_the_conduction_edge_eV": {"from charge 0 to +1": {"r²SCAN": -0.48, "HSE06": -0.27, "DD-PBE0": 0.04, "HISS": -0.08, "HSE06, relaxed": -0.24}, "from charge +2 to +1": {"r²SCAN": 0.15, "HSE06": -0.09, "DD-PBE0": -0.44, "HISS": -0.5, "HSE06, relaxed": -0.07}}, "notes": ["At charge 0, the form given is a separate and much higher structure, and not the lowest charge's form with one electron fewer, so no level is taken from it.", "At charge −1, in r²SCAN, the highest filled level lies over the conduction edge or within 0.3 eV of it, so in a larger cell the band may take its electrons.", "At charge −1, the film doesn't go back once the defect is undone, but in r²SCAN stays 0.08 eV over where it began."], "note_on_the_runs": "A run of rough relaxations has up to four, with the time of all and the steps of the longest.", "run_times": ["rough r²SCAN relaxations of a search, in our DFT code, 12 runs (162 atoms): 62 to 379 s each on 8 vCPUs (AMD EPYC, Intel Xeon).", "relaxations with a learned potential, and not DFT, 2 runs (162 atoms): 5 to 6 s each on one shared H100.", "rough r²SCAN relaxations of a search, in our DFT code, 40 runs (162 atoms): 123 to 1,619 s each on 4 vCPUs (AMD EPYC, Intel Xeon).", "r²SCAN relaxation and single point, in our DFT code, 4 runs (162 atoms): 215 to 468 s each on 8 vCPUs (AMD EPYC, Intel Xeon).", "single points in HSE06, DD-PBE0, HISS, with the search for lower states, in our DFT code, 3 runs (162 atoms): 40 to 144 s each on one H100.", "HSE06 relaxation and single point, in our DFT code, 3 runs (162 atoms): 23 to 81 s each on one H100.", "r²SCAN force constants by finite differences, in our DFT code, 3 runs (162 atoms): 139 to 198 s each on 8 vCPUs (AMD EPYC).", "the molecule O₂ in each method, in our DFT code (2 atoms): 46 s on one H200.", "the molecule H₂ in each method, in our DFT code (2 atoms): 46 s on one H200.", "rough r²SCAN relaxations of a search, in our DFT code (162 atoms): 9 s on one H200.", "r²SCAN relaxation and single point, in our DFT code (162 atoms): 15 s on one H200.", "single points in HSE06, DD-PBE0, HISS, with the search for lower states, in our DFT code (162 atoms): 49 s on one H200.", "HSE06 relaxation and single point, in our DFT code (162 atoms): 23 s on one H200.", "single points in r²SCAN, HSE06, DD-PBE0, HISS, with the search for lower states, in our DFT code (162 atoms): 124 s on one H200.", "single points in HSE06, with the search for lower states, in our DFT code (162 atoms): 36 s on one H200."]}